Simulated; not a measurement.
{"step": "CH3C(CH3)N* → CH3C(CH2)N* + H*", "face": "Mo(111)", "about": "Part of a network of reactions for the thermal atomic layer deposition of Mo on itself. The slab was cut from the crystal at rev-vdW-DF2's lattice (a = 3.149 Å), and is 9.7 Å thick, with its lowest 50% of atoms held. In rev-vdW-DF2 its surface energy is 8% above that of the lowest face that was tried, (110). In rev-vdW-DF2's tests of this slab with Cl, CO and an adatom, a finer k-mesh than the energies' moved an energy of adsorption by up to 0.03 eV (1.5%), a wider cell (where the site was the same) by 0.010 eV (0.6%), and more held layers by 0.06 eV (3.7%), where the percentages are of those energies' mean size.", "method": "Plane-wave PAW DFT in our DFT code. rev-vdW-DF2 made the structures and vibrations, from starts that learned potentials proposed, and r²SCAN+rVV10, optB88-vdW and RPBE are single points on those structures. optB88-vdW is close kin to rev-vdW-DF2, so their agreement shows little, and RPBE has no dispersion, so it binds large fragments too weakly. A star marks what is adsorbed. Each fragment is alone in its cell on a clean face, where a film that grows is crowded and rough. Energies are electronic, with no zero-point energy unless they say so. The slab is Mo84, with its lowest 42 atoms held, in a cell of 1.20 nm² by 27.5 Å, with a dipole correction. Its k-mesh is 2×2 shifted for structures and 3×3 shifted for energies, which are extrapolated from a Gaussian smearing of 0.2 eV. Each energy had a search for lower electronic states. rev-vdW-DF2's also tested for a magnet, and the other methods have spin only where it found one. Wavenumbers are with the slab held still, so by the reduced mass the stretch of a bond to one of its atoms is too low, by up to about half where that atom is much the lighter. Reactants and products are each at their lowest found, and apart, from runs that aren't among those timed here. Atoms count as bonded within 1.22 times the sum of their covalent radii plus 0.1 Å, and hollows of different stacking aren't told apart.", "search": "The learned potential PET-MAD began 18 scans and 40 guesses with the bonds half made, and refined the lowest, which it also tried at 24 other places. Another learned potential climbed from 32 copies of the lowest tops. DFT tried 3 of the lowest paths, and a lower one may exist. Moves between sites and conformers are taken to be faster than the step. One calculator jumped between all these structures, which is the likely cause of any warning on its trajectory's energy.", "known_errors": ["Against 15 barriers of small molecules on Ru, Rh, Ir and NiAl, derived from measurements (three are those of functionals that match molecular beams, one of them RPBE), the mean absolute error was 0.41 eV (46% of the mean size) in rev-vdW-DF2, 0.50 (55%) in r²SCAN+rVV10, 0.35 (39%) in optB88-vdW and 0.16 (18%) in RPBE. On average rev-vdW-DF2 put the 7 from the gas 0.56 eV (77%) too low, the 5 splittings on the surface 0.29 eV (31%) too low and the 3 recombinations 0.28 eV (22%) too high. In rev-vdW-DF2, 29 differences between them of over 0.2 eV (0.87 on average) were 58% off, and 86% had the right sign. So rev-vdW-DF2 missed our pass mark (0.2 eV and 25%, with differences under 50% off and 85% right in sign). RPBE met it. Trends between faces are barely tested. No measured case had a halogen, a precursor or a large ligand, or was on Mo or a silicide.", "A random 162 steps were searched again on PET-MAD alone, about three times as hard and from another seed. In rev-vdW-DF2 its top was over 0.1 eV lower (about 14% of a typical barrier) in 24, and that much higher in 11. Only 10 of the lower ones were converged saddles that lead to the products, and those were at most 0.5 eV lower.", "As a test of the program alone, VASP made r²SCAN+rVV10 single points on the same structures for 1099 steps of smaller fragments without spin. Its barriers differed from our DFT code's by a mean 0.004 eV (0.6% of their mean size), and by at most 0.03."], "outcome": "The top is a saddle that was converged on DFT's forces, with a negative curvature along its mode. DFT relaxations from its two sides gave the structures before and after it. Those could stop at 0.05 eV/Å, so either may be a shelf and no true minimum.", "top_above_the_reactants_eV": {"rev-vdW-DF2": 0.44, "r²SCAN+rVV10": 0.47, "optB88-vdW": 0.45, "RPBE": 0.33, "range": "0.14 eV, 33% of their mean size (0.03 eV without RPBE)"}, "reaction_energy_eV": {"rev-vdW-DF2": -0.51, "r²SCAN+rVV10": -0.63, "optB88-vdW": -0.44, "RPBE": -0.38, "range": "0.25 eV, 51% of their mean size (0.19 eV without RPBE)", "signs": "agree"}, "rates": {"about": "By transition-state theory, at kT/h over the highest in free energy of the top and the two sides, with no tunnelling, diffusion or count of equivalent paths. Where two fragments meet, a constant is per site, and is to be multiplied by both coverages. The adsorbate's atoms vibrate harmonically on a rigid slab, with imaginary modes and those under 50 cm⁻¹ raised to that, which understates the entropy of what is loosely bound.", "°C": [200, 300, 400], "forward": {"rev-vdW-DF2_zero_point_change_to_the_top_eV": -0.12, "rev-vdW-DF2_prefactor_over_the_top_at_300_°C_per_s": "5.6e+12", "log10_rate_constant_per_s": {"rev-vdW-DF2": [9.3, 9.9, 10.4], "r²SCAN+rVV10": [9.0, 9.7, 10.2], "optB88-vdW": [9.2, 9.9, 10.3], "RPBE": [10.5, 10.9, 11.2], "range": [1.5, 1.2, 1.0], "range_without_RPBE": [0.3, 0.2, 0.2]}}, "backward": {"rev-vdW-DF2_zero_point_change_to_the_top_eV": 0.04, "rev-vdW-DF2_prefactor_over_the_top_at_300_°C_per_s": "1.5e+13", "log10_rate_constant_per_s": {"rev-vdW-DF2": [2.6, 4.5, 5.8], "r²SCAN+rVV10": [1.1, 3.2, 4.7], "optB88-vdW": [3.3, 5.0, 6.3], "RPBE": [5.1, 6.6, 7.6], "range": [4.0, 3.4, 2.9], "range_without_RPBE": [2.2, 1.8, 1.6]}}}, "in_rev-vdW-DF2": {"apart": {"CH3C(CH3)N*": "C to 1 Mo; N to 4 Mo", "CH3C(CH2)N*": "C to 2 Mo; H to 1 Mo; C to 1 Mo; N to 4 Mo", "H*": "H to 2 Mo"}, "along_the_path": {"before": {"eV_against_the_top_on_the_structures_mesh": -0.29, "parting_C6–H9_Å": 1.15, "bonded": "C to 1 Mo (×2); H to 1 Mo; N to 3 Mo"}, "top": {"eV_against_the_top_on_the_structures_mesh": 0.0, "parting_C6–H9_Å": 1.53, "bonded": "C to 1 Mo (×2); H to 1 Mo; N to 3 Mo"}, "after": {"eV_against_the_top_on_the_structures_mesh": -0.65, "parting_C6–H9_Å": 3.03, "bonded": "C to 1 Mo (×2); H to 3 Mo; N to 3 Mo"}}, "at_the_top": {"bonds_to_the_slab_Å": {"C5–Mo(s)": [2.29], "C6–Mo(s)": [2.31], "H9–Mo(s)": [1.82], "N10–Mo(s)": [2.06, 2.15, 2.38]}, "own_bonds_Å": {"C1–C5": 1.51, "C5–C6": 1.47, "C5–N10": 1.35}, "bader_charge_e": -1.07, "bader_charges_e": {"C1": 0.03, "C5": 0.36, "C6": -0.16, "N10": -1.26}, "work_function_eV": {"clean": 4.27, "with_it": 3.84}, "d_band_centre_of_the_bonded_atoms_when_clean_eV": -0.13, "largest_move_of_a_slab_atom_Å": 0.26, "wavenumbers_cm-1": "983i 76 124 149 181 220 295 360 408 449 499 600 817 894 974 994 1037 1097 1225 1316 1342 1390 1412 1422 1613 2905 2955 2962 3016 3060", "structure_Å": "C1 0.00 0.00 2.97; H2 0.60 0.82 3.39; H3 -0.48 -0.54 3.81; H4 0.67 -0.70 2.45; C5 -1.06 0.52 2.03; C6 -1.69 1.82 2.26; H7 -1.34 2.34 3.15; H8 -2.79 1.85 2.14; H9 -1.50 3.00 1.30; N10 -1.49 -0.27 1.01; Mo(s) -0.70 1.81 0.17; Mo(s) -2.57 0.09 -0.71; Mo(s) -1.51 -2.20 0.09"}}, "run_times": ["a search for a fragment's poses with the learned potential PET-MAD (94 atoms): 375 s on 16 vCPUs (AMD EPYC).", "a search for a step's saddles with the learned potential PET-MAD (94 atoms): 981 s on 16 vCPUs (Intel Xeon).", "rev-vdW-DF2 search for a saddle and its ends in our DFT code, with the learned potential PET-MAD choosing the steps (94 atoms): 2,489 s on 16 vCPUs (Intel Xeon).", "rev-vdW-DF2 relaxation of a slab in our DFT code (84 atoms): 71 s on 16 vCPUs (Intel Xeon).", "rev-vdW-DF2 single point on a slab in our DFT code, with a search for lower electronic states, 3 runs (84 to 94 atoms): 73 to 595 s each on 16 vCPUs (AMD EPYC, Intel Xeon).", "r²SCAN+rVV10 single point on a slab in our DFT code, with a search for lower electronic states, 2 runs (84 to 94 atoms): 220 to 227 s each on 16 vCPUs (AMD EPYC).", "optB88-vdW single point on a slab in our DFT code, with a search for lower electronic states, 2 runs (84 to 94 atoms): 70 to 174 s each on 16 vCPUs (AMD EPYC, Intel Xeon).", "RPBE single point on a slab in our DFT code, with a search for lower electronic states, 2 runs (84 to 94 atoms): 80 to 82 s each on 16 vCPUs (AMD EPYC).", "searches for saddles and their ends with a learned potential, and not DFT (94 atoms): 18 s on one shared H100.", "rev-vdW-DF2 force constants of an adsorbate by finite differences in our DFT code, 2 runs (94 atoms): 607 to 731 s each on 16 vCPUs (AMD EPYC)."]}